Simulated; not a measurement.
{"formula": "CaTaO2N", "space_group": "Pmc2_1", "property": "relaxed structure and ground state", "method": {"name": "r²SCANh", "program": "dft", "in_general": "The crystal is relaxed with density functional theory in a plane-wave PAW code, using r²SCANh, a hybrid of r²SCAN with a tenth of exact exchange, with spin. DFT starts from a learned potential's guess (PET-MAD or PET-OMat) where that lies near the starting structure, and from the starting structure too where the guess goes far. A few collinear magnetic orders are tried wherever a moment survives, and the relaxation keeps the starting symmetry unless such an order lowers it. All this is at 0 K, for perfectly ordered crystals, without zero-point energy, spin–orbit coupling, a Hubbard U or long-range dispersion forces. Here r²SCAN relaxes each crystal first and searches its magnetic orders. r²SCANh then relaxes it again on a coarser k-mesh, and its energy is corrected to the usual mesh by the change that r²SCAN shows between the two. That leaves an error of about 2 meV per atom in an insulator, and up to 20 in a metal. Where both functionals give a crystal no moments and a gap of over 0.15 eV, and r²SCAN shows that the coarser mesh displaces its structure, that is corrected in the same way.", "caveats": ["The real crystal has O and N mixed. This is an ordered model of it."]}, "structure": {"cell": {"a": 7.775, "b": 5.552, "c": 5.657}, "sites": [["Ca", "2a", 0, 0.2363, 0], ["Ca", "2b", 0.5, 0.2563, 0.0804], ["Ta", "4c", 0.2543, 0.2643, 0.5457], ["O", "2a", 0, 0.3274, 0.5446], ["O", "2b", 0.5, 0.1538, 0.5007], ["O", "4c", 0.2042, 0.0378, 0.2325], ["N", "4c", 0.2947, 0.4645, 0.8129]], "relaxed_in": "r²SCANh", "starting_structure": "a calculated one from the Materials Project", "before_relaxation": {"space_group": "Pmc2_1", "cell": {"a": 7.858, "b": 5.597, "c": 5.715}, "sites": [["Ca", "2a", 0, 0.2321, 0], ["Ca", "2b", 0.5, 0.2577, 0.0868], ["Ta", "4c", 0.2541, 0.2654, 0.5494], ["O", "2a", 0, 0.332, 0.5555], ["O", "2b", 0.5, 0.1533, 0.5084], ["O", "4c", 0.202, 0.0376, 0.2414], ["N", "4c", 0.296, 0.4643, 0.8212]]}}, "values": {"volume_Å3_per_atom": 12.21, "density_g_per_cm3": 7.26, "formation_energy_eV_per_atom": -2.679, "band_gap_eV": 2.67, "least_direct_gap_eV": 2.73, "magnetic_order": "none"}, "notes_on_the_results": {"notes": ["Relaxed CaTaO₂N: space group Pmc2_1, 20 atoms in the primitive cell, 12.21 Å³ per atom, 7.26 g/cm³", "Neighbours: Ca1 has 8 O (6 at 2.34 to 2.67 and 2 at 3.12 to 3.14 Å) and 2 N at 2.82 Å [2 more N at 3.34 Å]. Ca2 has 4 O (1 at 2.32, 1 at 2.44 and 2 at 2.74 Å) and 4 N (2 at 2.48 and 2 at 2.59 Å) [2 more O at 3.31 to 3.33 Å]. Ta has 2 N at 1.90 and 2.03 Å and 4 O (1 at 2.01, 2 at 2.02 and 1 at 2.21 Å) [TaN₂O₄ octahedron, uneven bonds, angles 84 to 97°]. O1 has 2 Ta at 2.01 Å (160° apart) and 4 Ca (2 at 2.44 to 2.63 and 2 at 3.12 to 3.14 Å). O2 has 2 Ta at 2.02 Å (142° apart) and 2 Ca at 2.32 and 2.44 Å. O3 has 2 Ta at 2.02 and 2.21 Å and 3 Ca (1 at 2.34, 1 at 2.67 and 1 at 2.74 Å). N has 2 Ta at 1.90 and 2.03 Å (158° apart) and 3 Ca (1 at 2.48, 1 at 2.59 and 1 at 2.82 Å). The shortest Ca–Ta distance is 3.25 Å, Ta–Ta 3.82 Å and Ca–Ca 3.86 Å.", "Formation energy: −2.679 eV per atom, from fcc Ca (space group Fm-3m), bcc Ta (space group Im-3m), O₂ molecules and N₂ molecules.", "Magnetism: no moments.", "r²SCAN had relaxed the crystal to 12.27 Å³ per atom.", "Band gap (r²SCANh): 2.67 eV, indirect, from the zone-boundary point k = (0.5, 0, 0) to Γ. The least direct gap is 2.73 eV, at Γ. On this structure r²SCAN's gap is 2.04 eV, and its least direct gap is 2.10 eV. Here k is in the reciprocal axes of the conventional cell."]}, "run_times": {"this_calculation": ["The learned potential PET-MAD, first guess at the structure, which DFT may not use (20 atoms): 10 s on 4 vCPUs (AMD EPYC).", "r²SCAN single point, 4 runs (20 atoms): from 8 s (24 k-points) to 37 s (36 k-points, spin-polarised) on 4 vCPUs (AMD EPYC), summing to 1.7 min.", "r²SCAN relaxation (20 atoms, 36 k-points, 7 steps): 21 s on 4 vCPUs (AMD EPYC).", "r²SCANh relaxation (20 atoms, 24 k-points, 6 steps): 79 s on 16 vCPUs (AMD EPYC).", "r²SCAN single point with band energies (20 atoms, 36 k-points, bands at 71 k-points): 17 s on 16 vCPUs (AMD EPYC).", "r²SCAN single point with band energies, 2 runs (20 atoms, 36 k-points): 9 s (bands at 6 k-points) and 17 s (bands at 33 k-points) on 4 vCPUs (AMD EPYC).", "r²SCANh single point with band energies (20 atoms, 32 k-points, bands at 1 k-point): 30 s on 16 vCPUs (AMD EPYC).", "Together these used 44 vCPU-minutes."]}}